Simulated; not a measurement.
{"formula": "LiSrB3S6", "space_group": "Cc", "property": "Raman spectrum", "method": {"name": "harmonic modes at Γ, from force constants, Born charges and Raman tensors by perturbation theory in r²SCAN, with Placzek's formula for a powder's areas at 532 nm and 300 K, off resonance", "program": "The DFT code, with our own scripts for the modes, their symmetries and their areas", "known_error": "In our tests on 40 insulators, half of 110 measured Raman lines were met within 1.4%, and nine in ten within 7%; the line of largest area was the one that is measured strongest in 8 of 10 crystals (whose spectra we took from memory), and no efficiency was set against a measured one."}, "notes": ["Strongest means of largest area. Widths aren't calculated, and a narrow line may stand taller.", "Only a few kinds of bond are examined in naming a mode's motion, so it may also stretch others.", "Stability away from Γ wasn't calculated.", "The remaining notes are on the crystal's structure and ground state.", "The gap in r²SCAN is typically 20 to 30% too narrow, by our tests."], "caution": "Some of these results are doubtful; see the notes after them.", "structure": {"cell": {"a": 15.004, "b": 8.747, "c": 7.938, "beta": 116.83}, "sites": [["Li", "4a", 0, 0.1065, 0], ["Sr", "4a", 0.1612, 0.3802, 0.4601], ["B", "4a", 0.2007, 0.0387, 0.8903], ["B", "4a", 0.3268, 0.3201, 0.9063], ["B", "4a", 0.4226, 0.0068, 0.9948], ["S", "4a", 0.0296, 0.392, 0.0381], ["S", "4a", 0.0872, 0.0488, 0.3564], ["S", "4a", 0.2043, 0.246, 0.8622], ["S", "4a", 0.3058, 0.0892, 0.4465], ["S", "4a", 0.3235, 0.4839, 0.343], ["S", "4a", 0.4422, 0.212, -0.0025]], "relaxed_in": "r²SCAN", "starting_structure": "a measured one from the Crystallography Open Database"}, "values": {"lines_allowed_by_symmetry": 63, "strongest_line_cm-1": 324, "strongest_line_percent_of_area": 12, "strongest_line_efficiency_1e-9_per_cm_per_sr": 130, "total_efficiency_1e-9_per_cm_per_sr": 1100, "lines": [{"frequency_cm-1": 47, "symmetry": "A″", "area_percent_of_strongest": null, "kinetic_energy_and_motion": "S 63%, Sr 28%"}, {"frequency_cm-1": 52, "symmetry": "A′", "area_percent_of_strongest": 16, "kinetic_energy_and_motion": "S 86%; bends B₃S₆ groups"}, {"frequency_cm-1": 61, "symmetry": "A″", "area_percent_of_strongest": 58, "kinetic_energy_and_motion": "S 84%; bends B₃S₆ groups"}, {"frequency_cm-1": 63, "symmetry": "A′", "area_percent_of_strongest": 24, "kinetic_energy_and_motion": "S 61%, Sr 28%"}, {"frequency_cm-1": 74, "symmetry": "A′", "area_percent_of_strongest": 86, "kinetic_energy_and_motion": "S 81%"}, {"frequency_cm-1": 77, "symmetry": "A″", "area_percent_of_strongest": 5, "kinetic_energy_and_motion": "S 54%, Sr 40%"}, {"frequency_cm-1": 85, "symmetry": "A″", "area_percent_of_strongest": 14, "kinetic_energy_and_motion": "S 62%, Sr 28%"}, {"frequency_cm-1": 86, "symmetry": "A′", "area_percent_of_strongest": 40, "kinetic_energy_and_motion": "S 61%, Sr 26%"}, {"frequency_cm-1": 90, "symmetry": "A″", "area_percent_of_strongest": 16, "kinetic_energy_and_motion": "S 67%, Sr 28%"}, {"frequency_cm-1": 93, "symmetry": "A′", "area_percent_of_strongest": 14, "kinetic_energy_and_motion": "Sr 56%, S 38%"}, {"frequency_cm-1": 101, "symmetry": "A″", "area_percent_of_strongest": 11, "kinetic_energy_and_motion": "Sr 57%, S 37%"}, {"frequency_cm-1": 103, "symmetry": "A′", "area_percent_of_strongest": 11, "kinetic_energy_and_motion": "S 50%, Sr 45%"}, {"frequency_cm-1": 114, "symmetry": "A′", "area_percent_of_strongest": 22, "kinetic_energy_and_motion": "S 78%, Sr 17%; turns B₃S₆ groups"}, {"frequency_cm-1": 121, "symmetry": "A″", "area_percent_of_strongest": 5, "kinetic_energy_and_motion": "S 73%, Sr 16%"}, {"frequency_cm-1": 121, "symmetry": "A′", "area_percent_of_strongest": 12, "kinetic_energy_and_motion": "S 85%; bends B₃S₆ groups"}, {"frequency_cm-1": 126, "symmetry": "A″", "area_percent_of_strongest": 6, "kinetic_energy_and_motion": "S 73%, Sr 20%"}, {"frequency_cm-1": 131, "symmetry": "A′", "area_percent_of_strongest": 12, "kinetic_energy_and_motion": "S 87%; turns B₃S₆ groups"}, {"frequency_cm-1": 145, "symmetry": "A″", "area_percent_of_strongest": 15, "kinetic_energy_and_motion": "S 75%; turns B₃S₆ groups"}, {"frequency_cm-1": 152, "symmetry": "A″", "area_percent_of_strongest": 44, "kinetic_energy_and_motion": "S 90%"}, {"frequency_cm-1": 160, "symmetry": "A′", "area_percent_of_strongest": 21, "kinetic_energy_and_motion": "S 69%, Sr 29%"}, {"frequency_cm-1": 165, "symmetry": "A″", "area_percent_of_strongest": 17, "kinetic_energy_and_motion": "S 81%"}, {"frequency_cm-1": 204, "symmetry": "A″", "area_percent_of_strongest": "<1", "kinetic_energy_and_motion": "S 81%; bends B₃S₆ groups"}, {"frequency_cm-1": 205, "symmetry": "A′", "area_percent_of_strongest": 6, "kinetic_energy_and_motion": "S 78%, Li 17%; bends B₃S₆ groups"}, {"frequency_cm-1": 209, "symmetry": "A′", "area_percent_of_strongest": 2, "kinetic_energy_and_motion": "S 81%; bends B₃S₆ groups"}, {"frequency_cm-1": 210, "symmetry": "A″", "area_percent_of_strongest": 8, "kinetic_energy_and_motion": "S 80%, Li 15%; bends B₃S₆ groups"}, {"frequency_cm-1": 228, "symmetry": "A′", "area_percent_of_strongest": 2, "kinetic_energy_and_motion": "Li 65%, S 32%"}, {"frequency_cm-1": 238, "symmetry": "A″", "area_percent_of_strongest": 4, "kinetic_energy_and_motion": "Li 76%, S 20%"}, {"frequency_cm-1": 248, "symmetry": "A′", "area_percent_of_strongest": 27, "kinetic_energy_and_motion": "S 82%; bends B₃S₆ groups"}, {"frequency_cm-1": 248, "symmetry": "A″", "area_percent_of_strongest": 32, "kinetic_energy_and_motion": "S 83%; bends B₃S₆ groups"}, {"frequency_cm-1": 250, "symmetry": "A″", "area_percent_of_strongest": 24, "kinetic_energy_and_motion": "S 78%; bends B₃S₆ groups"}, {"frequency_cm-1": 251, "symmetry": "A′", "area_percent_of_strongest": 23, "kinetic_energy_and_motion": "S 76%; bends B₃S₆ groups"}, {"frequency_cm-1": 293, "symmetry": "A″", "area_percent_of_strongest": 3, "kinetic_energy_and_motion": "S 86%; bends B₃S₆ groups"}, {"frequency_cm-1": 296, "symmetry": "A′", "area_percent_of_strongest": 5, "kinetic_energy_and_motion": "S 84%; bends B₃S₆ groups"}, {"frequency_cm-1": 317, "symmetry": "A″", "area_percent_of_strongest": 1, "kinetic_energy_and_motion": "Li 80%, S 20%"}, {"frequency_cm-1": 320, "symmetry": "A′", "area_percent_of_strongest": 10, "kinetic_energy_and_motion": "Li 76%, S 20%"}, {"frequency_cm-1": 322, "symmetry": "A″", "area_percent_of_strongest": 12, "kinetic_energy_and_motion": "S 69%, Li 22%"}, {"frequency_cm-1": 324, "symmetry": "A′", "area_percent_of_strongest": 100, "kinetic_energy_and_motion": "S 85%; bends B₃S₆ groups"}, {"frequency_cm-1": 334, "symmetry": "A′", "area_percent_of_strongest": 2, "kinetic_energy_and_motion": "Li 80%, S 19%"}, {"frequency_cm-1": 335, "symmetry": "A″", "area_percent_of_strongest": 1, "kinetic_energy_and_motion": "Li 61%, S 35%"}, {"frequency_cm-1": 396, "symmetry": "A′", "area_percent_of_strongest": 3, "kinetic_energy_and_motion": "B 82%, S 17%; bends B₃S₆ groups"}, {"frequency_cm-1": 404, "symmetry": "A″", "area_percent_of_strongest": "<1", "kinetic_energy_and_motion": "B 81%, S 19%; bends B₃S₆ groups"}, {"frequency_cm-1": 420, "symmetry": "A′", "area_percent_of_strongest": 19, "kinetic_energy_and_motion": "B 62%, S 37%; bends B₃S₆ groups"}, {"frequency_cm-1": 423, "symmetry": "A″", "area_percent_of_strongest": "<1", "kinetic_energy_and_motion": "S 60%, B 40%; bends B₃S₆ groups"}, {"frequency_cm-1": 430, "symmetry": "A′", "area_percent_of_strongest": 8, "kinetic_energy_and_motion": "B 67%, S 33%; bends B₃S₆ groups"}, {"frequency_cm-1": 433, "symmetry": "A″", "area_percent_of_strongest": 1, "kinetic_energy_and_motion": "B 91%; bends B₃S₆ groups"}, {"frequency_cm-1": 443, "symmetry": "A″", "area_percent_of_strongest": "<1", "kinetic_energy_and_motion": "B 56%, S 44%; bends B₃S₆ groups"}, {"frequency_cm-1": 444, "symmetry": "A′", "area_percent_of_strongest": 15, "kinetic_energy_and_motion": "B 56%, S 44%; bends B₃S₆ groups"}, {"frequency_cm-1": 481, "symmetry": "A″", "area_percent_of_strongest": 2, "kinetic_energy_and_motion": "S 98%; stretches B–S"}, {"frequency_cm-1": 482, "symmetry": "A′", "area_percent_of_strongest": "<1", "kinetic_energy_and_motion": "S 98%; stretches B–S"}, {"frequency_cm-1": 484, "symmetry": "A″", "area_percent_of_strongest": "<1", "kinetic_energy_and_motion": "S 98%; stretches B–S"}, {"frequency_cm-1": 484, "symmetry": "A′", "area_percent_of_strongest": 2, "kinetic_energy_and_motion": "S 99%; stretches B–S"}, {"frequency_cm-1": 815, "symmetry": "A″", "area_percent_of_strongest": "<1", "kinetic_energy_and_motion": "B 77%, S 23%; stretches B–S antisymmetrically"}, {"frequency_cm-1": 815, "symmetry": "A′", "area_percent_of_strongest": "<1", "kinetic_energy_and_motion": "B 77%, S 23%; stretches B–S antisymmetrically"}, {"frequency_cm-1": 872, "symmetry": "A′", "area_percent_of_strongest": 2, "kinetic_energy_and_motion": "B 83%, S 17%; stretches B–S"}, {"frequency_cm-1": 872, "symmetry": "A″", "area_percent_of_strongest": 2, "kinetic_energy_and_motion": "B 82%, S 18%; stretches B–S"}, {"frequency_cm-1": 882, "symmetry": "A″", "area_percent_of_strongest": 4, "kinetic_energy_and_motion": "B 82%, S 18%; stretches B–S"}, {"frequency_cm-1": 889, "symmetry": "A′", "area_percent_of_strongest": 2, "kinetic_energy_and_motion": "B 82%, S 18%; stretches B–S"}, {"frequency_cm-1": 918, "symmetry": "A′", "area_percent_of_strongest": 11, "kinetic_energy_and_motion": "B 86%; stretches B–S"}, {"frequency_cm-1": 922, "symmetry": "A″", "area_percent_of_strongest": 3, "kinetic_energy_and_motion": "B 86%; stretches B–S"}, {"frequency_cm-1": 927, "symmetry": "A″", "area_percent_of_strongest": 1, "kinetic_energy_and_motion": "B 86%; stretches B–S"}, {"frequency_cm-1": 936, "symmetry": "A′", "area_percent_of_strongest": 12, "kinetic_energy_and_motion": "B 86%; stretches B–S"}, {"frequency_cm-1": 945, "symmetry": "A″", "area_percent_of_strongest": 7, "kinetic_energy_and_motion": "B 86%; stretches B–S"}, {"frequency_cm-1": 948, "symmetry": "A′", "area_percent_of_strongest": 7, "kinetic_energy_and_motion": "B 87%; stretches B–S"}], "optical_modes_by_where_symmetry_allows_them": {"Raman and infrared": "31A′ + 32A″"}, "mean_electronic_permittivity": 4.07}, "ground_state": {"method": "r²SCAN", "program": "dft", "energy_above_hull_meV_per_atom": 0, "magnetic_order": "none"}, "notes_on_the_results": {"notes": ["Its lines under 50 cm⁻¹ aren't counted among the strongest, in the shares or in the efficiencies. They lie close to the laser's own line, and their areas go nearly as the inverse square of an unsure frequency. As calculated, and in percent of the strongest line above 50 cm⁻¹, the area is 40 at 47 cm⁻¹.", "The line at 74 cm⁻¹ is 86% as strong as the strongest, so a small error could make them change places.", "In the vibration at 324 cm⁻¹, with the largest move of an atom taken as 0.1 Å, the first-order changes of length include +0.03 Å for B–S (1.77 to 1.83 Å long), −0.10 to 0.00 Å for Li–S (2.49 to 2.57 Å long, and changing most at 2.49) and −0.04 to +0.04 Å for Sr–S (3.03 to 3.52 Å long, and changing most at 3.15).", "For the three strongest lines above 50 cm⁻¹, the sites with at least 15% of the kinetic energy are: S2 (29%), S1 (27%) and S5 (24%) in the A′ line at 324 cm⁻¹; S6 (63%) in the A′ line at 74 cm⁻¹; S4 (69%) in the A″ line at 61 cm⁻¹. An element's sites are numbered in the structure's order.", "Polar modes are given at their transverse frequencies, with only the Raman area that is scattered within about 15 cm⁻¹ of those. Their longitudinal and oblique waves scatter at other frequencies, up to 964 cm⁻¹, and are left out of the lines, the total and the shares."]}, "run_times": {"this_property": ["r²SCAN DFPT Γ-point phonons, permittivity and Born charges with their ground state (22 atoms, 24 k-points, further k-points of its own for the field's response): 74 s on 16 vCPUs (AMD EPYC).", "r²SCAN DFPT Raman tensors and χ⁽²⁾ with their ground state (22 atoms, 2×2×2 k-mesh, 3×3×3 k-mesh for the density and further k-points of its own for the field's response): 93 s on 16 vCPUs (AMD EPYC).", "Together these used 45 vCPU-minutes."]}}